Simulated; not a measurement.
{"subject": "A step of wet etching: the Si–O bond of Si(OSiH₃)₂(OH)–OH, attacked in water by HF with H₃O⁺, with 3 further water molecules", "context": "The cluster is a free molecule that stands for one site of SiO₂, with no lattice to hold it. The etchant is met in acidified HF. Clusters and etchants are crossed systematically, so this needn't be a workable etch, and one step's rate isn't a film's etch rate.", "cluster_smiles": "O[Si:1](O[SiH3])(O[SiH3])[OH:2]", "etchant_smiles": "[FH:3].[OH3+]", "numbered_atoms": "1 is the centre, 2 leaves it, and 3 or an atom like it attacks. Protons on N, O, S and halogens are free to move, so the names are of the starting forms.", "total_charge": 1, "method": {"search": "A learned potential (OrbMol-v2), with a correction for the solvent that we fitted to DFT, searched at random for the complexes, intermediates and saddles, with protons passing directly or by way of the other molecules. It kept only paths on which the named etchant breaks the named bond, though a water may bind the centre too, and which leave the cluster's other bonds whole. So an attack by another of the molecules, on another bond or on a capping group may be faster. Most of that search ran on a quicker network that we taught to copy the potential, which then refined the lowest. All structures are closed shells, so no path by way of radicals, or of the solid's own electrons and holes, was searched.", "structures_and_vibrations": "B3LYP-D4 in PySCF, in a C-PCM continuum of water with SMD's radii (but at least 2 Å for metals), then converged the lowest candidates, followed each saddle downhill to both its ends by relaxations in short steps, and gave the vibrations, by differences of its forces. Its basis is def2-SVP on H to F, and def2-TZVP on heavier atoms without the main groups' f functions, with diffuse functions on N, chalcogens and halogens. Every structure, vibration and energy here is from DFT or beyond. ", "energies": "Final energies are single points by PySCF, in the def2-TZVPD basis with density fitting, in SMD's continuum of water at 25 °C, with SMD18's radii for Br and I and at least 2 Å for each metal. Elements past Kr have def2's scalar-relativistic core potentials, and there is no other relativity, no spin–orbit coupling and no counterpoise correction. The second continuum is C-PCM, with 1.2 times the van der Waals radii (1.32 Å for H, and at least 2.4 Å for metals) and no surface tensions. The values in a vacuum are on the same structures. There most ions with two or more negative charges don't bind their last electrons, which only the basis holds in. CCSD(T) is a composite estimate of its basis limit in a vacuum, with ωB97M-V's solvation energy added: Hartree–Fock in quadruple zeta, MP2's correlation extrapolated from triple and quadruple zeta (both by PySCF), and Psi4's DLPNO-CCSD(T) less its local MP2 in triple zeta, with its normal cut-offs, but for a tight one on pairs and looser ones on triples. The bases are jun-cc-pV(n+d)Z for H, B to F and Al to Cl, cc-pwCVnZ for the d block, and aug-cc-pwCVnZ less its highest diffuse shell for the heavier p block, with core potentials from Cu on. The d block's outer cores and the heavier p block's d shells are correlated, and other cores are frozen. On 14 small reactions of ours, the local approximation was 0.014 eV (0.6% of their mean size) from canonical CCSD(T) on average, and at most 0.04 eV (3%), and bound every complex a little too weakly.", "charges_and_bond_orders": "Charges, Wiberg's bond orders (both in intrinsic atomic orbitals) and frontier levels are ωB97M-V's in SMD. Atoms are numbered by their lines in that point's own structure, and angles are in degrees.", "free_energies": "A free energy adds to each method's energy the zero-point and thermal terms of a rigid rotor and harmonic oscillator, with Grimme's free-rotor entropy for soft modes, at 1 mol/L. Each state is the lowest arrangement that was found for it, with no symmetry number or entropy of conformers, so values are for one bond. Changes of conformer and of hydrogen bonds, the moves of protons away from an intermediate's centre or within the reactants' and products' complexes, and a metal's uptake of water are all taken to be fast.", "barriers_and_rates": "The barrier is the largest rise in free energy along the path, from the separate reactants, their complex, or any intermediate that is reached before that rise's top. B3LYP-D4, with estimated thermal terms, judges which minima off the path are so reached. But where such a minimum seemed deep enough to raise the barrier, and its way in lay within about 30 kJ/mol of that top, ωB97M-V at 25 °C settles it for all methods. Every method's barrier is along the path that is lowest by ωB97M-V, which needn't be its own lowest. Rates are Eyring's, with no tunnelling or recrossing. The continuum is that of pure water at 25 °C at every temperature, which is a rough stand-in for a hot or concentrated bath, and its own entropy is counted in the energy. Bringing molecules together costs a gas's entropy here, so a barrier from the separate reactants probably grows too fast with temperature, by roughly 15 kJ/mol in 100 K, and these rates give no reliable activation energy."}, "known_errors": "These calculations missed their check against measurements, in every method. On 31 measured rates of molecules in water, ωB97M-V's barriers are 13 kJ/mol (17%) off on average, which is over a hundredfold in rate. It orders 49 of 53 clearly different pairs of molecules' rates rightly, but its differences are about as far off as the measured ones are large. Against 19 etch rates of Si, Ge and their compounds, each taken as one site's barrier, it's 27 kJ/mol (30%) off, and orders only 16 of 21 clear pairs rightly, so it doesn't predict selectivities. Its 22 activation energies are 30 kJ/mol (51%) too low on average. No molecule tested an oxidation, fluoride's attack on Si, or any bond of Si or Ge but Si–O, and nothing tested HfO₂, ZrO₂, a low-k film or any III–V compound but AlN. For Si–O bonds, ωB97M-V's barriers are 13 kJ/mol (19%) too high on average for four methylsiloxanes with H₃O⁺ and OH⁻, but 30 (30%) too low against six etch rates of silica. In our own tests, three new searches in place of the one, with an earlier and less thorough way of following them up, moved 102 barriers by 4 kJ/mol (6%) on average, 13 of them by over 10, and by at most 26. Converging and vibrating the structures again in a triple-zeta basis on every atom moved 21 smaller cases' barriers by 1.2 kJ/mol (1.4%) on average, and by at most 4. The forces leave out the grid's response. Adding it, on a finer grid, moved 34 structures' free energies by 0.3 kJ/mol on average (0.4% of a typical barrier), and by at most 3.", "separate_reactants": {"about": "The zero of every level is the cluster alone at 1 mol/L, and the etchant together with its waters at 1 mol/L, each in the continuum. That leaves out the coming together of HF and H₃O⁺ from a dilute bath, whose free energy is +21 kJ/mol by ωB97M-V at 1 mol/L, from three waters round each.", "cluster": {"centre": "Si2", "centre's_charge": 1.96, "centre's_neighbours": [{"atoms": "Si2–O3", "group": "OH, which leaves", "length_ang": 1.636, "bond_order": 0.75, "charge": -0.91, "hydrogen_bonds_accepted": 0}, {"atoms": "Si2–O1", "group": "OH", "length_ang": 1.633, "bond_order": 0.76, "charge": -0.91, "hydrogen_bonds_accepted": 0, "angle_from_the_leaving_atom": 113}, {"atoms": "Si2–O4", "group": "O(Si)", "length_ang": 1.619, "bond_order": 0.72, "charge": -1.02, "hydrogen_bonds_accepted": 0, "angle_from_the_leaving_atom": 106}, {"atoms": "Si2–O6", "group": "O(Si)", "length_ang": 1.619, "bond_order": 0.73, "charge": -1.02, "hydrogen_bonds_accepted": 0, "angle_from_the_leaving_atom": 112}], "highest_filled_eV": -11.099, "lowest_empty_eV": 0.637, "imaginary_modes_counted_as_real_per_cm": ["16i"]}, "etchant_with_its_waters": {"molecules": "HF + H₃O⁺ + 3 H₂O", "highest_filled_eV": -12.274, "imaginary_modes_counted_as_real_per_cm": ["30i"]}}, "mechanism": "associative: the centre takes a new group, and the bond breaks afterwards", "lowest_path_found": [{"point": "the reactants' complex", "molecules": "Si₃H₈O₄ + HF + H₃O⁺ + 3 H₂O", "free_energy_at_25_C_kJ_per_mol": {"ωB97M-V": 23.9, "PBE0-D3(BJ)": 20.9, "r²SCAN-D4": 21.6, "LC-ωPBE-D3(BJ)": 24.5, "CCSD(T)": 25.4, "ωB97M-V in C-PCM": 24.5}, "energy_without_thermal_terms_by_ωB97M-V_kJ_per_mol": -43.8, "centre": "Si2", "centre's_charge": 1.96, "centre's_neighbours": [{"atoms": "Si2–O7", "group": "OH, which leaves", "length_ang": 1.635, "bond_order": 0.74, "charge": -0.9, "hydrogen_bonds_accepted": 1}, {"atoms": "Si2–O1", "group": "OH", "length_ang": 1.642, "bond_order": 0.73, "charge": -0.88, "hydrogen_bonds_accepted": 1, "angle_from_the_leaving_atom": 111}, {"atoms": "Si2–O3", "group": "O(Si)", "length_ang": 1.615, "bond_order": 0.74, "charge": -1.01, "hydrogen_bonds_accepted": 0, "angle_from_the_leaving_atom": 107}, {"atoms": "Si2–O5", "group": "O(Si)", "length_ang": 1.607, "bond_order": 0.74, "charge": -1.02, "hydrogen_bonds_accepted": 0, "angle_from_the_leaving_atom": 110}]}, {"point": "saddle 1", "what": "Between the two ends of its descents, Si2–F8 forms and H21 moves from F8 to O11.", "unstable_mode_per_cm": "228i", "that_mode_mostly_changes": ["F8–H21", "Si2–F8", "O11–H21"], "free_energy_at_25_C_kJ_per_mol": {"ωB97M-V": 66.5, "PBE0-D3(BJ)": 73.2, "r²SCAN-D4": 64.9, "LC-ωPBE-D3(BJ)": 76.3, "CCSD(T)": 73.8, "ωB97M-V in C-PCM": 78.1}, "energy_without_thermal_terms_by_ωB97M-V_kJ_per_mol": -13.7, "centre": "Si2", "centre's_charge": 1.92, "centre's_neighbours": [{"atoms": "Si2–O7", "group": "OH, which leaves", "length_ang": 1.658, "bond_order": 0.71, "charge": -0.87, "hydrogen_bonds_accepted": 1}, {"atoms": "Si2–O1", "group": "OH", "length_ang": 1.669, "bond_order": 0.68, "charge": -0.85, "hydrogen_bonds_accepted": 1, "angle_from_the_leaving_atom": 114}, {"atoms": "Si2–O3", "group": "O(Si)", "length_ang": 1.663, "bond_order": 0.67, "charge": -1.03, "hydrogen_bonds_accepted": 0, "angle_from_the_leaving_atom": 101}, {"atoms": "Si2–O5", "group": "O(Si)", "length_ang": 1.626, "bond_order": 0.73, "charge": -1.01, "hydrogen_bonds_accepted": 0, "angle_from_the_leaving_atom": 118}, {"atoms": "Si2–F8", "group": "F", "length_ang": 2.224, "bond_order": 0.19, "charge": -0.58, "hydrogen_bonds_accepted": 1, "angle_from_the_leaving_atom": 80}], "other_changing_bonds": [{"atoms": "F8–H21", "length_ang": 1.194, "bond_order": 0.36}, {"atoms": "O11–H21", "length_ang": 1.156, "bond_order": 0.47}]}, {"point": "intermediate 1", "what": "an adduct", "molecules": "Si₃H₈O₄F⁻ + 2 H₃O⁺ + 2 H₂O", "free_energy_at_25_C_kJ_per_mol": {"ωB97M-V": 47.7, "PBE0-D3(BJ)": 50.1, "r²SCAN-D4": 43.9, "LC-ωPBE-D3(BJ)": 51.0, "CCSD(T)": 52.4, "ωB97M-V in C-PCM": 55.2}, "energy_without_thermal_terms_by_ωB97M-V_kJ_per_mol": -37.7, "centre": "Si2", "centre's_charge": 1.92, "centre's_neighbours": [{"atoms": "Si2–O7", "group": "OH, which leaves", "length_ang": 1.679, "bond_order": 0.69, "charge": -0.87, "hydrogen_bonds_accepted": 1}, {"atoms": "Si2–O1", "group": "OH", "length_ang": 1.704, "bond_order": 0.62, "charge": -0.81, "hydrogen_bonds_accepted": 1, "angle_from_the_leaving_atom": 120}, {"atoms": "Si2–O3", "group": "O(Si)", "length_ang": 1.662, "bond_order": 0.67, "charge": -1.01, "hydrogen_bonds_accepted": 0, "angle_from_the_leaving_atom": 121}, {"atoms": "Si2–O5", "group": "O(Si)", "length_ang": 1.761, "bond_order": 0.52, "charge": -0.99, "hydrogen_bonds_accepted": 1, "angle_from_the_leaving_atom": 91}, {"atoms": "Si2–F8", "group": "F", "length_ang": 1.732, "bond_order": 0.49, "charge": -0.64, "hydrogen_bonds_accepted": 0, "angle_from_the_leaving_atom": 90}]}, {"point": "saddle 2", "what": "Between the two ends of its descents, H21 moves from O12 to O5.", "unstable_mode_per_cm": "518i", "that_mode_mostly_changes": ["O5–H21", "O12–H21"], "free_energy_at_25_C_kJ_per_mol": {"ωB97M-V": 42.4, "PBE0-D3(BJ)": 46.9, "r²SCAN-D4": 40.3, "LC-ωPBE-D3(BJ)": 46.4, "CCSD(T)": 48.4, "ωB97M-V in C-PCM": 53.2}, "energy_without_thermal_terms_by_ωB97M-V_kJ_per_mol": -36.2, "note": "By ωB97M-V, with the thermal terms, it lies under a neighbouring minimum, and so is no barrier from that side.", "centre": "Si2", "centre's_charge": 1.92, "centre's_neighbours": [{"atoms": "Si2–O7", "group": "OH, which leaves", "length_ang": 1.662, "bond_order": 0.73, "charge": -0.91, "hydrogen_bonds_accepted": 0}, {"atoms": "Si2–O1", "group": "OH", "length_ang": 1.695, "bond_order": 0.64, "charge": -0.84, "hydrogen_bonds_accepted": 1, "angle_from_the_leaving_atom": 120}, {"atoms": "Si2–O3", "group": "O(Si)", "length_ang": 1.658, "bond_order": 0.67, "charge": -1.01, "hydrogen_bonds_accepted": 0, "angle_from_the_leaving_atom": 123}, {"atoms": "Si2–O5", "group": "O(Si)", "length_ang": 1.816, "bond_order": 0.45, "charge": -0.91, "hydrogen_bonds_accepted": 1, "angle_from_the_leaving_atom": 88}, {"atoms": "Si2–F8", "group": "F", "length_ang": 1.718, "bond_order": 0.5, "charge": -0.64, "hydrogen_bonds_accepted": 0, "angle_from_the_leaving_atom": 92}], "other_changing_bonds": [{"atoms": "O5–H21", "length_ang": 1.216, "bond_order": 0.4}, {"atoms": "O12–H21", "length_ang": 1.202, "bond_order": 0.42}]}, {"point": "intermediate 2", "what": "an adduct", "molecules": "Si₃H₉O₄F + H₃O⁺ + 3 H₂O", "free_energy_at_25_C_kJ_per_mol": {"ωB97M-V": 34.7, "PBE0-D3(BJ)": 40.5, "r²SCAN-D4": 39.2, "LC-ωPBE-D3(BJ)": 37.3, "CCSD(T)": 39.1, "ωB97M-V in C-PCM": 39.3}, "energy_without_thermal_terms_by_ωB97M-V_kJ_per_mol": -42.9, "centre": "Si2", "centre's_charge": 1.93, "centre's_neighbours": [{"atoms": "Si2–O7", "group": "OH, which leaves", "length_ang": 1.655, "bond_order": 0.74, "charge": -0.91, "hydrogen_bonds_accepted": 0}, {"atoms": "Si2–O1", "group": "OH", "length_ang": 1.68, "bond_order": 0.66, "charge": -0.85, "hydrogen_bonds_accepted": 1, "angle_from_the_leaving_atom": 119}, {"atoms": "Si2–O3", "group": "O(Si)", "length_ang": 1.65, "bond_order": 0.67, "charge": -1.01, "hydrogen_bonds_accepted": 0, "angle_from_the_leaving_atom": 120}, {"atoms": "Si2–O5", "group": "OH(Si)", "length_ang": 1.884, "bond_order": 0.39, "charge": -0.84, "hydrogen_bonds_accepted": 0, "angle_from_the_leaving_atom": 87}, {"atoms": "Si2–F8", "group": "F", "length_ang": 1.695, "bond_order": 0.52, "charge": -0.63, "hydrogen_bonds_accepted": 0, "angle_from_the_leaving_atom": 95}]}, {"point": "saddle 3", "what": "Between the two ends of its descents, H22 moves from O11 to O7.", "unstable_mode_per_cm": "447i", "that_mode_mostly_changes": ["O11–H22", "O7–H22"], "free_energy_at_25_C_kJ_per_mol": {"ωB97M-V": 36.5, "PBE0-D3(BJ)": 41.9, "r²SCAN-D4": 36.3, "LC-ωPBE-D3(BJ)": 38.8, "CCSD(T)": 39.5, "ωB97M-V in C-PCM": 33.4}, "energy_without_thermal_terms_by_ωB97M-V_kJ_per_mol": -28.4, "note": "By ωB97M-V, with the thermal terms, it lies under a neighbouring minimum, and so is no barrier from that side.", "centre": "Si2", "centre's_charge": 1.94, "centre's_neighbours": [{"atoms": "Si2–O7", "group": "OH, which leaves", "length_ang": 1.691, "bond_order": 0.62, "charge": -0.79, "hydrogen_bonds_accepted": 1}, {"atoms": "Si2–O1", "group": "OH", "length_ang": 1.653, "bond_order": 0.74, "charge": -0.91, "hydrogen_bonds_accepted": 0, "angle_from_the_leaving_atom": 119}, {"atoms": "Si2–O3", "group": "OH(Si)", "length_ang": 1.868, "bond_order": 0.4, "charge": -0.85, "hydrogen_bonds_accepted": 0, "angle_from_the_leaving_atom": 87}, {"atoms": "Si2–O5", "group": "O(Si)", "length_ang": 1.649, "bond_order": 0.68, "charge": -1.01, "hydrogen_bonds_accepted": 0, "angle_from_the_leaving_atom": 118}, {"atoms": "Si2–F8", "group": "F", "length_ang": 1.689, "bond_order": 0.53, "charge": -0.63, "hydrogen_bonds_accepted": 0, "angle_from_the_leaving_atom": 91}], "other_changing_bonds": [{"atoms": "O7–H22", "length_ang": 1.205, "bond_order": 0.41}, {"atoms": "O11–H22", "length_ang": 1.203, "bond_order": 0.42}], "other_imaginary_modes_counted_as_real_per_cm": ["48i"]}, {"point": "intermediate 3", "what": "an adduct", "molecules": "Si₃H₁₀O₄F⁺ + 4 H₂O", "free_energy_at_25_C_kJ_per_mol": {"ωB97M-V": 38.0, "PBE0-D3(BJ)": 44.2, "r²SCAN-D4": 39.1, "LC-ωPBE-D3(BJ)": 40.8, "CCSD(T)": 39.5, "ωB97M-V in C-PCM": 32.4}, "energy_without_thermal_terms_by_ωB97M-V_kJ_per_mol": -30.5, "centre": "Si2", "centre's_charge": 1.94, "centre's_neighbours": [{"atoms": "Si2–O7", "group": "OH₂, which leaves", "length_ang": 1.713, "bond_order": 0.58, "charge": -0.74, "hydrogen_bonds_accepted": 0}, {"atoms": "Si2–O1", "group": "OH", "length_ang": 1.65, "bond_order": 0.75, "charge": -0.9, "hydrogen_bonds_accepted": 0, "angle_from_the_leaving_atom": 119}, {"atoms": "Si2–O3", "group": "OH(Si)", "length_ang": 1.848, "bond_order": 0.42, "charge": -0.86, "hydrogen_bonds_accepted": 0, "angle_from_the_leaving_atom": 87}, {"atoms": "Si2–O5", "group": "O(Si)", "length_ang": 1.645, "bond_order": 0.68, "charge": -1.01, "hydrogen_bonds_accepted": 0, "angle_from_the_leaving_atom": 117}, {"atoms": "Si2–F8", "group": "F", "length_ang": 1.684, "bond_order": 0.53, "charge": -0.62, "hydrogen_bonds_accepted": 0, "angle_from_the_leaving_atom": 90}]}, {"point": "saddle 4", "what": "Between the two ends of its descents, H26 moves from O3 to O12.", "unstable_mode_per_cm": "461i", "that_mode_mostly_changes": ["O3–H26", "O12–H26"], "free_energy_at_25_C_kJ_per_mol": {"ωB97M-V": 35.2, "PBE0-D3(BJ)": 39.8, "r²SCAN-D4": 33.3, "LC-ωPBE-D3(BJ)": 37.0, "CCSD(T)": 38.1, "ωB97M-V in C-PCM": 32.4}, "energy_without_thermal_terms_by_ωB97M-V_kJ_per_mol": -28.3, "note": "By ωB97M-V, with the thermal terms, it lies under a neighbouring minimum, and so is no barrier from that side.", "centre": "Si2", "centre's_charge": 1.94, "centre's_neighbours": [{"atoms": "Si2–O7", "group": "OH₂, which leaves", "length_ang": 1.724, "bond_order": 0.56, "charge": -0.73, "hydrogen_bonds_accepted": 0}, {"atoms": "Si2–O1", "group": "OH", "length_ang": 1.655, "bond_order": 0.74, "charge": -0.91, "hydrogen_bonds_accepted": 0, "angle_from_the_leaving_atom": 119}, {"atoms": "Si2–O3", "group": "OH(Si)", "length_ang": 1.803, "bond_order": 0.47, "charge": -0.91, "hydrogen_bonds_accepted": 0, "angle_from_the_leaving_atom": 87}, {"atoms": "Si2–O5", "group": "O(Si)", "length_ang": 1.651, "bond_order": 0.68, "charge": -1.01, "hydrogen_bonds_accepted": 0, "angle_from_the_leaving_atom": 117}, {"atoms": "Si2–F8", "group": "F", "length_ang": 1.696, "bond_order": 0.52, "charge": -0.63, "hydrogen_bonds_accepted": 0, "angle_from_the_leaving_atom": 88}], "other_changing_bonds": [{"atoms": "O3–H26", "length_ang": 1.205, "bond_order": 0.41}, {"atoms": "O12–H26", "length_ang": 1.207, "bond_order": 0.42}], "other_imaginary_modes_counted_as_real_per_cm": ["9i"]}, {"point": "intermediate 4", "what": "an adduct", "molecules": "Si₃H₉O₄F + H₃O⁺ + 3 H₂O", "free_energy_at_25_C_kJ_per_mol": {"ωB97M-V": 20.3, "PBE0-D3(BJ)": 27.8, "r²SCAN-D4": 23.2, "LC-ωPBE-D3(BJ)": 27.5, "CCSD(T)": 21.6, "ωB97M-V in C-PCM": 23.0}, "energy_without_thermal_terms_by_ωB97M-V_kJ_per_mol": -61.0, "centre": "Si2", "centre's_charge": 1.93, "centre's_neighbours": [{"atoms": "Si2–O7", "group": "OH₂, which leaves", "length_ang": 1.883, "bond_order": 0.4, "charge": -0.7, "hydrogen_bonds_accepted": 0}, {"atoms": "Si2–O1", "group": "OH", "length_ang": 1.681, "bond_order": 0.67, "charge": -0.85, "hydrogen_bonds_accepted": 1, "angle_from_the_leaving_atom": 88}, {"atoms": "Si2–O3", "group": "O(Si)", "length_ang": 1.645, "bond_order": 0.7, "charge": -1.02, "hydrogen_bonds_accepted": 0, "angle_from_the_leaving_atom": 86}, {"atoms": "Si2–O5", "group": "O(Si)", "length_ang": 1.645, "bond_order": 0.7, "charge": -1.02, "hydrogen_bonds_accepted": 0, "angle_from_the_leaving_atom": 87}, {"atoms": "Si2–F8", "group": "F", "length_ang": 1.705, "bond_order": 0.51, "charge": -0.62, "hydrogen_bonds_accepted": 0, "angle_from_the_leaving_atom": 179}], "imaginary_modes_counted_as_real_per_cm": ["39i"]}, {"point": "saddle 5", "what": "Between the two ends of its descents, Si2–O7 breaks.", "unstable_mode_per_cm": "154i", "that_mode_mostly_changes": ["Si2–O7"], "free_energy_at_25_C_kJ_per_mol": {"ωB97M-V": 29.1, "PBE0-D3(BJ)": 38.4, "r²SCAN-D4": 35.3, "LC-ωPBE-D3(BJ)": 39.4, "CCSD(T)": 30.3, "ωB97M-V in C-PCM": 28.4}, "energy_without_thermal_terms_by_ωB97M-V_kJ_per_mol": -48.4, "centre": "Si2", "centre's_charge": 1.97, "centre's_neighbours": [{"atoms": "Si2–O7", "group": "OH₂, which leaves", "length_ang": 2.333, "bond_order": 0.19, "charge": -0.74, "hydrogen_bonds_accepted": 0}, {"atoms": "Si2–O1", "group": "OH", "length_ang": 1.659, "bond_order": 0.7, "charge": -0.85, "hydrogen_bonds_accepted": 1, "angle_from_the_leaving_atom": 80}, {"atoms": "Si2–O3", "group": "O(Si)", "length_ang": 1.616, "bond_order": 0.75, "charge": -1.01, "hydrogen_bonds_accepted": 0, "angle_from_the_leaving_atom": 82}, {"atoms": "Si2–O5", "group": "O(Si)", "length_ang": 1.615, "bond_order": 0.73, "charge": -1.02, "hydrogen_bonds_accepted": 0, "angle_from_the_leaving_atom": 80}, {"atoms": "Si2–F8", "group": "F", "length_ang": 1.644, "bond_order": 0.58, "charge": -0.61, "hydrogen_bonds_accepted": 0, "angle_from_the_leaving_atom": 178}]}, {"point": "the products' complex", "molecules": "Si₃H₇O₃F + H₃O⁺ + 4 H₂O", "free_energy_at_25_C_kJ_per_mol": {"ωB97M-V": -0.7, "PBE0-D3(BJ)": -0.1, "r²SCAN-D4": 0.9, "LC-ωPBE-D3(BJ)": 3.7, "CCSD(T)": -4.1, "ωB97M-V in C-PCM": -3.2}, "energy_without_thermal_terms_by_ωB97M-V_kJ_per_mol": -69.3, "centre": "Si2", "centre's_charge": 2.0, "centre's_neighbours": [{"atoms": "Si2–O7", "group": "OH₃, which leaves", "length_ang": 4.086, "bond_order": 0, "charge": -0.61, "hydrogen_bonds_accepted": 0}, {"atoms": "Si2–O1", "group": "OH", "length_ang": 1.617, "bond_order": 0.78, "charge": -0.9, "hydrogen_bonds_accepted": 1}, {"atoms": "Si2–O3", "group": "O(Si)", "length_ang": 1.607, "bond_order": 0.76, "charge": -1.01, "hydrogen_bonds_accepted": 0}, {"atoms": "Si2–O5", "group": "O(Si)", "length_ang": 1.602, "bond_order": 0.76, "charge": -1.02, "hydrogen_bonds_accepted": 0}, {"atoms": "Si2–F8", "group": "F", "length_ang": 1.613, "bond_order": 0.61, "charge": -0.57, "hydrogen_bonds_accepted": 1}]}], "barrier": {"at_25_C_kJ_per_mol": {"ωB97M-V": 66.5, "PBE0-D3(BJ)": 73.2, "r²SCAN-D4": 64.9, "LC-ωPBE-D3(BJ)": 76.3, "CCSD(T)": 73.8, "ωB97M-V in C-PCM": 78.1}, "range_over_the_methods_kJ_per_mol": 13.2, "that_range_as_percent_of_ωB97M-V's_barrier": 20, "by_ωB97M-V_it_runs": "from the separate reactants to saddle 1", "its_parts_by_ωB97M-V_kJ_per_mol": {"energy_in_a_vacuum": -29.0, "the_continuum": 15.3, "zero_point_energy": 17.7, "thermal_enthalpy": -4.1, "minus_T_times_entropy": 66.6}, "the_same_rise_by_the_structures'_B3LYP-D4_kJ_per_mol": 72.6}, "rates": [{"celsius": 25, "barrier_by_ωB97M-V_kJ_per_mol": 66.5, "log10_of_the_rate_per_second_with_1_mol_per_L_of_etchant_with_its_parts_together": {"ωB97M-V": 1.1, "PBE0-D3(BJ)": 0.0, "r²SCAN-D4": 1.4, "LC-ωPBE-D3(BJ)": -0.6, "CCSD(T)": -0.1, "ωB97M-V in C-PCM": -0.9}}, {"celsius": 80, "barrier_by_ωB97M-V_kJ_per_mol": 78.5, "log10_of_the_rate_per_second_with_1_mol_per_L_of_etchant_with_its_parts_together": {"ωB97M-V": 1.3, "PBE0-D3(BJ)": 0.3, "r²SCAN-D4": 1.5, "LC-ωPBE-D3(BJ)": -0.2, "CCSD(T)": 0.2, "ωB97M-V in C-PCM": -0.5}}], "another_path": {"mechanism": "associative: the centre takes a new group, and the bond breaks afterwards", "points": ["the reactants' complex", {"point": "saddle 6", "what": "Between the two ends of its descents, Si2–F8 forms, H20 moves from O9 to O7, H21 moves from F8 to O10 and H23 moves from O11 to O9.", "unstable_mode_per_cm": "171i", "that_mode_mostly_changes": ["Si2–F8", "F8–H21"], "free_energy_at_25_C_kJ_per_mol": {"ωB97M-V": 69.1, "PBE0-D3(BJ)": 74.7, "r²SCAN-D4": 65.5, "LC-ωPBE-D3(BJ)": 74.6, "CCSD(T)": 79.2, "ωB97M-V in C-PCM": 80.1}, "energy_without_thermal_terms_by_ωB97M-V_kJ_per_mol": -13.9, "centre": "Si2", "centre's_charge": 1.91, "centre's_neighbours": [{"atoms": "Si2–O7", "group": "OH, which leaves", "length_ang": 1.717, "bond_order": 0.59, "charge": -0.84, "hydrogen_bonds_accepted": 1}, {"atoms": "Si2–O1", "group": "OH", "length_ang": 1.663, "bond_order": 0.71, "charge": -0.88, "hydrogen_bonds_accepted": 1, "angle_from_the_leaving_atom": 95}, {"atoms": "Si2–O3", "group": "O(Si)", "length_ang": 1.631, "bond_order": 0.73, "charge": -1.01, "hydrogen_bonds_accepted": 0, "angle_from_the_leaving_atom": 100}, {"atoms": "Si2–O5", "group": "O(Si)", "length_ang": 1.631, "bond_order": 0.72, "charge": -1.01, "hydrogen_bonds_accepted": 0, "angle_from_the_leaving_atom": 93}, {"atoms": "Si2–F8", "group": "F", "length_ang": 2.088, "bond_order": 0.26, "charge": -0.6, "hydrogen_bonds_accepted": 1, "angle_from_the_leaving_atom": 175}], "other_changing_bonds": [{"atoms": "O7–H20", "length_ang": 1.434, "bond_order": 0.23}, {"atoms": "F8–H21", "length_ang": 1.346, "bond_order": 0.25}, {"atoms": "O9–H20", "length_ang": 1.06, "bond_order": 0.59}, {"atoms": "O9–H23", "length_ang": 1.05, "bond_order": 0.61}, {"atoms": "O10–H21", "length_ang": 1.07, "bond_order": 0.57}, {"atoms": "O11–H23", "length_ang": 1.471, "bond_order": 0.22}]}, "intermediate 4", "saddle 5", "the products' complex"], "barrier_at_25_C_kJ_per_mol": {"ωB97M-V": 69.1, "PBE0-D3(BJ)": 74.7, "r²SCAN-D4": 65.5, "LC-ωPBE-D3(BJ)": 74.6, "CCSD(T)": 79.2, "ωB97M-V in C-PCM": 80.1}}, "net_reaction": {"about": "That bond's reaction with the neutral reagent, between separate molecules in the continuum with no explicit water, each at 1 mol/L but for water, which is pure. Against eight measured equilibria, ωB97M-V's net reactions are 28 kJ/mol (109%) too favourable for the four in which HF replaces a borate's OH, and 6 (47%) off on average for the rest. Against the NBS tables (Wagman et al., J. Phys. Chem. Ref. Data 11, Suppl. 2, 1982), ωB97M-V in SMD hydrates a lone HF 14 kJ/mol (43%) too weakly, and a water 4 kJ/mol (16%) too strongly, which by itself makes the side with HF too high.", "smiles": "F + O[Si](O)(O[SiH3])O[SiH3] >> O + O[Si](F)(O[SiH3])O[SiH3]", "free_energy_at_25_C_kJ_per_mol": {"ωB97M-V": -30.9, "PBE0-D3(BJ)": -29.8, "r²SCAN-D4": -32.9, "LC-ωPBE-D3(BJ)": -29.9, "CCSD(T)": -32.2, "ωB97M-V in C-PCM": -28.4}, "energy_without_thermal_terms_by_ωB97M-V_kJ_per_mol": -40.3}, "other_saddles_or_held_points": {"about": "These are the structures' own B3LYP-D4 energies, with no thermal terms, above the reactants' complex. None is on the paths above.", "list": [{"between": ["intermediate 4", "intermediate 1"], "is_a_saddle": true, "energy_kJ_per_mol": 34.4, "changing_bonds_ang": ["O–H 1.14", "O–H 1.29"]}, {"between": ["intermediate 2", "an adduct"], "is_a_saddle": true, "energy_kJ_per_mol": 38.6, "changing_bonds_ang": ["O–H 1.20", "O–H 1.21"]}, {"between": ["an adduct", "an adduct"], "is_a_saddle": true, "energy_kJ_per_mol": 39.1, "changing_bonds_ang": ["O–H 1.21", "O–H 1.20"]}, {"between": ["intermediate 1", "an adduct"], "is_a_saddle": true, "energy_kJ_per_mol": 49.1, "changing_bonds_ang": ["O–H 1.46", "O–H 1.41", "O–H 1.07", "O–H 1.05", "O–H 1.20", "O–H 1.22"]}, {"between": ["intermediate 2", "an adduct"], "is_a_saddle": true, "energy_kJ_per_mol": 50.6, "changing_bonds_ang": ["O–H 1.12", "O–H 1.13", "O–H 1.30", "O–H 1.60", "O–H 1.31"]}, {"between": ["the reactants' complex", "an adduct"], "is_a_saddle": true, "energy_kJ_per_mol": 54.7, "changing_bonds_ang": ["O–H 1.46", "Si–F 2.19", "F–H 1.27", "O–H 1.53", "O–H 1.10", "O–H 1.03", "O–H 1.06"]}]}, "starts_in_the_search": 8622, "series": ["Si–OH, with OH or OSiH₃ on the centre, in which what changes is the number of OSiH₃ groups on the centre", "Si(OSiH₃)₂(OH)–OH with each etchant"], "structures_ang": {"the separate cluster": ["O -2.441 0.734 0.450", "Si -0.810 0.674 0.385", "O -0.113 2.071 0.872", "O -0.294 0.429 -1.129", "Si 0.935 0.482 -2.228", "O -0.396 -0.566 1.340", "Si 0.429 -1.984 1.510", "H -2.897 1.464 0.005", "H -0.295 2.407 1.763", "H 0.892 1.777 -2.947", "H 2.237 0.339 -1.533", "H 0.745 -0.633 -3.183", "H 1.373 -1.848 2.644", "H 1.174 -2.278 0.263", "H -0.540 -3.069 1.789"], "the reactants' complex": ["O 0.497 1.169 -1.714", "Si 0.553 1.172 -0.072", "O 0.955 2.626 0.504", "Si 0.543 3.975 1.362", "O -0.917 0.749 0.420", "Si -2.543 0.637 0.617", "O 1.658 0.106 0.488", "F -1.185 -2.449 1.178", "O -1.115 -0.775 -2.801", "O -0.337 -2.605 -1.260", "O 0.524 -1.405 2.476", "O 2.216 -2.056 -1.050", "H 1.275 1.426 -2.233", "H 1.593 4.225 2.375", "H -0.765 3.759 2.025", "H 0.456 5.124 0.432", "H -2.825 0.193 2.000", "H -3.094 -0.333 -0.356", "H -3.155 1.968 0.387", "H 1.039 -0.839 1.848", "H -2.048 -0.529 -2.698", "H 1.921 -0.657 -0.089", "H -0.722 -1.848 -1.876", "H -0.595 0.010 -2.508", "H -0.714 -2.516 -0.335", "H 0.660 -2.451 -1.191", "H -0.433 -2.007 1.763", "H 1.152 -2.057 2.830", "H 2.644 -1.875 -1.903", "H 2.762 -2.736 -0.621"], "saddle 1": ["O -0.018 -1.451 0.231", "Si 1.159 -0.327 0.599", "O 2.506 -1.303 0.602", "Si 3.684 -1.721 1.672", "O 1.202 0.247 2.120", "Si 0.389 1.255 3.146", "O 1.517 0.708 -0.647", "F -0.668 0.942 0.598", "O -0.189 0.795 -2.800", "O -3.778 -0.094 -1.340", "O -1.959 1.905 -1.114", "O -1.483 -1.243 -1.898", "H 0.319 -2.362 0.240", "H 4.444 -0.525 2.114", "H 3.104 -2.392 2.861", "H 4.602 -2.656 0.980", "H 1.157 1.229 4.415", "H -0.983 0.769 3.414", "H 0.362 2.646 2.639", "H 2.422 0.594 -0.979", "H -1.325 1.443 -0.264", "H -0.995 -0.497 -2.396", "H 0.543 0.817 -2.135", "H 0.208 0.895 -3.679", "H -4.458 -0.109 -2.033", "H -4.227 -0.367 -0.522", "H -1.414 1.727 -1.922", "H -2.750 1.310 -1.203", "H -0.968 -1.348 -1.024", "H -2.403 -0.887 -1.676"], "intermediate 1": ["O 0.380 -0.032 -1.532", "Si -1.141 -0.193 -0.781", "O -2.202 1.086 -0.799", "Si -3.379 1.662 -1.796", "O -0.417 0.402 0.709", "Si -0.761 1.838 1.464", "O -1.558 -1.638 -0.035", "F -1.764 -0.781 -2.286", "O 2.353 1.196 -0.736", "O 3.642 -0.599 0.640", "O 0.167 -3.206 1.365", "O 1.328 -1.019 1.883", "H 0.419 -0.287 -2.467", "H -4.480 0.681 -1.948", "H -2.831 1.998 -3.133", "H -3.910 2.894 -1.166", "H -2.144 1.878 1.994", "H 0.181 1.913 2.609", "H -0.522 3.005 0.584", "H -2.025 -2.242 -0.632", "H 0.650 -0.408 1.387", "H 1.480 0.667 -1.096", "H 2.936 0.533 -0.238", "H 2.859 1.529 -1.499", "H 4.369 -0.293 1.208", "H 4.006 -1.334 0.116", "H -0.268 -3.616 2.129", "H -0.547 -2.724 0.873", "H 2.219 -0.933 1.435", "H 0.960 -1.977 1.747"], "saddle 2": ["O 0.140 0.084 -1.637", "Si -1.317 -0.116 -0.792", "O -2.322 1.200 -0.703", "Si -3.518 1.879 -1.609", "O -0.478 0.499 0.697", "Si -0.571 2.080 1.248", "O -1.616 -1.530 0.028", "F -2.081 -0.693 -2.218", "O 2.386 -0.782 -0.842", "O 3.131 0.393 1.385", "O 1.488 -2.995 0.253", "O 0.876 -1.012 2.011", "H 0.076 -0.141 -2.578", "H -4.693 0.979 -1.697", "H -3.034 2.194 -2.975", "H -3.912 3.135 -0.929", "H -1.881 2.374 1.865", "H 0.483 2.170 2.288", "H -0.269 3.034 0.161", "H -2.058 -2.205 -0.506", "H 0.182 -0.286 1.350", "H 1.491 -0.362 -1.154", "H 2.720 -0.260 -0.043", "H 2.135 -1.695 -0.492", "H 3.011 1.355 1.458", "H 4.040 0.217 1.679", "H 2.078 -3.732 0.480", "H 0.735 -3.390 -0.219", "H 1.757 -0.559 2.011", "H 1.022 -1.837 1.480"], "intermediate 2": ["O 0.214 -1.202 -1.441", "Si -1.343 -1.042 -0.829", "O -1.950 0.471 -0.572", "Si -2.742 1.654 -1.404", "O -0.514 -0.820 0.848", "Si -0.815 0.444 1.937", "O -2.101 -2.367 -0.192", "F -2.044 -1.207 -2.363", "O 2.174 0.312 -0.787", "O 3.067 -0.396 1.563", "O 1.217 2.689 -0.912", "O 1.242 -2.474 1.593", "H 0.256 -1.398 -2.390", "H -4.097 1.201 -1.799", "H -1.973 2.038 -2.612", "H -2.853 2.818 -0.494", "H -2.250 0.486 2.276", "H -0.013 0.076 3.125", "H -0.343 1.732 1.397", "H -2.672 -2.838 -0.817", "H 0.174 -1.548 1.136", "H 2.515 0.092 0.140", "H 1.408 -0.325 -1.018", "H 1.794 1.266 -0.803", "H 2.859 0.209 2.295", "H 4.032 -0.509 1.587", "H 0.758 2.818 -1.758", "H 0.537 2.834 -0.233", "H 2.026 -1.877 1.616", "H 1.437 -3.137 0.913"], "saddle 3": ["O 0.181 2.205 1.224", "Si 0.738 0.670 0.961", "O -1.050 0.143 0.848", "Si -1.747 -1.162 1.678", "O 0.863 -0.440 2.174", "Si 2.035 -1.089 3.139", "O 0.902 0.115 -0.628", "F 2.367 1.112 1.018", "O 3.101 0.243 -2.017", "O -2.369 0.327 -3.051", "O -0.610 -1.276 -1.884", "O -2.577 1.510 -0.586", "H 0.878 2.874 1.303", "H -1.022 -2.407 1.363", "H -3.123 -1.220 1.137", "H -1.785 -0.895 3.128", "H 3.094 -1.720 2.316", "H 2.632 -0.045 4.004", "H 1.376 -2.116 3.977", "H -0.102 -1.770 -2.550", "H 3.844 -0.229 -1.605", "H 0.135 -0.573 -1.254", "H -2.027 0.858 -3.789", "H 3.422 1.151 -2.136", "H -3.179 -0.092 -3.386", "H -1.679 0.728 0.239", "H 1.789 0.197 -1.105", "H -1.269 -0.707 -2.381", "H -2.536 1.174 -1.514", "H -2.283 2.435 -0.623"], "intermediate 3": ["O 0.167 2.203 1.173", "Si 0.735 0.667 0.972", "O -1.023 0.118 0.826", "Si -1.714 -1.220 1.612", "O 0.872 -0.413 2.205", "Si 2.046 -1.030 3.190", "O 0.949 0.064 -0.617", "F 2.357 1.118 1.003", "O 3.111 0.111 -1.957", "O -2.434 0.424 -3.050", "O -0.659 -1.303 -1.917", "O -2.562 1.490 -0.550", "H 0.854 2.883 1.237", "H -0.935 -2.434 1.307", "H -3.066 -1.309 1.019", "H -1.808 -0.973 3.063", "H 3.118 -1.660 2.384", "H 2.623 0.041 4.038", "H 1.395 -2.049 4.043", "H -0.187 -1.798 -2.605", "H 3.886 -0.169 -1.442", "H 0.242 -0.513 -1.168", "H -2.091 0.983 -3.767", "H 3.330 1.003 -2.273", "H -3.266 0.054 -3.388", "H -1.670 0.720 0.224", "H 1.850 0.115 -1.112", "H -1.302 -0.719 -2.394", "H -2.541 1.181 -1.491", "H -2.276 2.418 -0.564"], "saddle 4": ["O 0.129 2.205 1.119", "Si 0.686 0.654 0.958", "O -1.022 0.102 0.784", "Si -1.693 -1.258 1.512", "O 0.856 -0.386 2.228", "Si 2.062 -0.948 3.204", "O 0.966 0.022 -0.621", "F 2.314 1.127 0.994", "O 3.174 0.049 -1.900", "O -2.514 0.465 -2.940", "O -0.650 -1.311 -1.984", "O -2.524 1.489 -0.496", "H 0.825 2.875 1.182", "H -0.882 -2.457 1.222", "H -3.027 -1.388 0.883", "H -1.852 -1.061 2.968", "H 3.130 -1.587 2.398", "H 2.639 0.154 4.010", "H 1.451 -1.954 4.103", "H -0.190 -1.751 -2.716", "H 3.910 -0.336 -1.397", "H 0.271 -0.528 -1.188", "H -2.222 1.044 -3.664", "H 3.467 0.948 -2.122", "H -3.367 0.100 -3.230", "H -1.757 0.805 0.139", "H 1.880 0.065 -1.087", "H -1.318 -0.717 -2.406", "H -2.542 1.172 -1.447", "H -2.200 2.406 -0.505"], "intermediate 4": ["O 0.374 1.064 0.982", "Si -1.024 0.170 0.714", "O -2.090 0.688 -0.427", "Si -3.464 1.602 -0.446", "O -1.154 -1.318 1.404", "Si -1.735 -1.940 2.816", "O -0.112 -0.685 -0.695", "F -1.837 0.959 1.989", "O 2.051 -2.161 0.013", "O 2.781 0.336 0.453", "O 0.610 0.890 -2.715", "O 3.178 1.340 -1.833", "H 0.311 1.700 1.712", "H -3.926 1.654 -1.853", "H -3.190 2.979 0.031", "H -4.518 0.986 0.395", "H -1.474 -3.398 2.786", "H -3.194 -1.704 2.936", "H -1.040 -1.341 3.981", "H 0.642 -1.287 -0.463", "H 2.306 1.197 -2.275", "H 2.502 -2.686 -0.669", "H 0.080 1.705 -2.711", "H 1.949 -2.751 0.777", "H 2.666 -0.654 0.327", "H 1.843 0.670 0.689", "H 0.163 -0.114 -1.469", "H 0.467 0.500 -3.593", "H 3.829 0.862 -2.372", "H 3.003 0.735 -0.485"], "saddle 5": ["O 0.359 1.348 1.109", "Si -1.150 0.685 1.296", "O -2.356 1.277 0.397", "Si -3.275 1.011 -0.951", "O -1.211 -0.881 1.686", "Si -1.163 -2.073 2.819", "O -0.546 -0.259 -0.750", "F -1.524 1.388 2.734", "O 1.400 -2.267 -0.224", "O 2.506 -0.017 0.494", "O 0.664 1.589 -2.441", "O 3.230 1.127 -1.635", "H 0.596 2.009 1.782", "H -3.647 -0.419 -1.056", "H -2.553 1.445 -2.167", "H -4.499 1.830 -0.790", "H -0.111 -3.041 2.427", "H -2.479 -2.750 2.855", "H -0.849 -1.505 4.152", "H 0.062 -1.017 -0.629", "H 2.352 1.325 -2.047", "H 1.839 -2.757 -0.939", "H 0.370 2.488 -2.219", "H 1.240 -2.917 0.480", "H 2.162 -0.937 0.249", "H 1.688 0.516 0.757", "H -0.090 0.361 -1.364", "H 0.436 1.476 -3.378", "H 3.690 0.543 -2.259", "H 2.860 0.423 -0.387"], "the products' complex": ["O -1.219 -1.309 0.323", "Si -1.350 0.175 -0.307", "O -2.811 0.805 -0.080", "Si -3.772 2.095 0.308", "O -0.188 1.149 0.206", "Si 0.754 2.498 0.330", "O 2.290 -1.514 -1.077", "F -1.179 -0.025 -1.899", "O 0.305 -3.136 -1.093", "O 1.640 0.552 -2.495", "O 2.547 -0.932 1.396", "O 0.124 -1.544 2.602", "H -0.373 -2.580 -0.646", "H -4.687 2.353 -0.826", "H -4.545 1.753 1.522", "H -2.918 3.279 0.559", "H 0.298 3.280 1.502", "H 2.156 2.069 0.526", "H 0.627 3.311 -0.901", "H 2.042 -0.695 -1.631", "H -0.772 -1.418 1.211", "H -0.052 -3.328 -1.974", "H 2.387 -1.237 -0.087", "H 1.510 -2.181 -1.133", "H 2.092 0.566 -3.354", "H 0.693 0.486 -2.706", "H 2.749 0.006 1.543", "H 1.701 -1.101 1.874", "H 0.122 -2.430 2.999", "H -0.169 -0.946 3.309"], "saddle 6": ["O -1.312 0.514 -1.254", "Si -1.137 -0.457 0.084", "O -2.453 -0.682 1.021", "Si -3.315 0.111 2.186", "O 0.336 -0.745 0.721", "Si 1.331 -0.362 1.973", "O -1.151 -1.933 -0.793", "F -0.979 1.373 1.076", "O 1.014 -2.778 -1.700", "O 0.597 2.940 0.135", "O 2.664 -0.876 -1.587", "O 1.215 1.466 -1.891", "H -1.601 1.420 -1.066", "H -4.437 -0.786 2.549", "H -2.489 0.360 3.390", "H -3.867 1.386 1.671", "H 0.572 -0.289 3.243", "H 2.345 -1.439 2.068", "H 2.018 0.927 1.727", "H 0.087 -2.439 -1.313", "H -0.102 2.276 0.598", "H 1.335 -3.497 -1.126", "H 1.710 -1.993 -1.656", "H -1.881 -2.063 -1.416", "H 0.953 2.446 -0.689", "H 1.345 3.077 0.746", "H 3.320 -0.929 -2.300", "H 2.202 -0.011 -1.714", "H 0.314 1.069 -1.945", "H 1.367 1.913 -2.739"]}, "run_times": ["search by a learned potential (OrbMol-v2) plus a model of solvation (30 atoms): 746 s on 32 vCPUs (Intel Xeon).", "convergence of saddles, with the descents to their ends, by B3LYP-D4 in C-PCM water, in PySCF, 12 runs (30 atoms): 332 to 1,506 s each on 16 vCPUs (AMD EPYC, Intel Xeon).", "relaxation of the lowest candidates by B3LYP-D4 in C-PCM water, in PySCF, 7 runs (30 atoms): 297 to 751 s each on 16 vCPUs (AMD EPYC).", "vibrations by B3LYP-D4 in C-PCM water, in PySCF, 12 runs (30 atoms): 558 to 1,043 s each on 32 vCPUs (AMD EPYC, Intel Xeon).", "search by a learned potential (OrbMol-v2) plus a model of solvation, 3 runs (14 to 15 atoms): 109 to 392 s each on 16 vCPUs (AMD EPYC).", "relaxation of the lowest candidates by B3LYP-D4 in C-PCM water, in PySCF, 5 runs (2 to 15 atoms): 12 to 327 s each on 4 vCPUs (AMD EPYC, Intel Xeon).", "vibrations by B3LYP-D4 in C-PCM water, in PySCF, 2 runs (14 to 15 atoms): 130 to 145 s each on 16 vCPUs (AMD EPYC).", "vibrations by B3LYP-D4 in C-PCM water, in PySCF, 3 runs (2 to 15 atoms): 7 to 311 s each on 4 vCPUs (AMD EPYC).", "search by a learned potential (OrbMol-v2) plus a model of solvation, 2 runs (2 to 3 atoms): 10 to 11 s each on 4 vCPUs (AMD EPYC).", "def2-TZVPD single points in PySCF, in four functionals in SMD water, and in ωB97M-V also in C-PCM and a vacuum, 12 runs (30 atoms): 539 to 755 s each on 8 vCPUs (AMD EPYC, Intel Xeon).", "def2-TZVPD single points in PySCF, in four functionals in SMD water, and in ωB97M-V also in C-PCM and a vacuum, 5 runs (2 to 15 atoms): 11 to 255 s each on 4 vCPUs (AMD EPYC)."]}